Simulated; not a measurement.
{"property": "capture of carriers at a defect's level", "host": "β-Si₃N₄", "formula": "Si3N4", "space_group": "P6_3/m", "defect": "Rh on a site of Si", "symbol": "Rh_Si", "level": "(-3/-4)", "series": ["Capture at the levels of Rh_Si in β-Si₃N₄", "Capture at the (-3/-4) level of Rh_Si in β-Si₃N₄, alone and with a neighbouring defect", "Capture at the (-3/-4) level of defects on a site of Si in β-Si₃N₄", "Capture at the (-3/-4) level of Rh on a cation's site, in several hosts"], "method": "Every value is calculated by DFT, and not measured, in our plane-wave PAW DFT code. Each is under its method's name: the screened hybrid HSE06; DD-r²SCAN, which is r²SCAN with a share of 1/ε∞ = 0.248 of unscreened exact exchange; the middle-range hybrid HISS; or plain r²SCAN, whose gap is too narrow. The cell has 168 sites, on r²SCAN's lattice, with one mean-value k-point and smooth cutoffs centred on 480 eV (HSE06 and HISS) and 510 eV (DD-r²SCAN and r²SCAN). Each charge's start came from a search of many sites, shapes and spins in r²SCAN and HSE06. HSE06 relaxed those starts. To find two states that a downhill path joins, one charge's structure is then given the other charge and relaxed. Each method relaxed both states at those spins, and followed each along the line through the minima, with closed shells kept unpolarised. Lower electronic states were searched for at both minima's structures, and not at the other points. The points take a looser SCF tolerance than the default, which moved a test's energy by under 0.2 meV. Where the carrier leaves its orbital on the defect, the difference of the two curves is extended as a straight line. Levels have Kumagai and Oba's correction (Phys. Rev. B 89, 195205), and count from that method's own band edges. The ions beyond the cell are added, as a second vibration that a point charge displaces, to the relaxation energies, Huang–Rhys factors, light, barriers and cross-sections. Cross-sections follow Alkauskas, Yan and Van de Walle (Phys. Rev. B 90, 075202), on each method's anharmonic curves. All take HSE06's electron–phonon coupling with the bands within 26 meV of the edge, uncorrected for the cell's charge, and a point charge's Sommerfeld factor at HSE06's harmonic mean mass. That analysis is by our own code. There is no spin–orbit coupling, dispersion term, vibrational entropy or narrowing of the gap by vibrations.", "lab_check": {"result": "This kind missed most of the marks that were set before it was compared with measurements. Only its levels passed. The figures are HSE06's, mostly for Si, Ge and GaN, and no gate oxide or silicon nitride was checked.", "levels": "Passed in HSE06 and DD-r²SCAN, and missed in the other two. 55 of 57 were found, and missed by 0.13 eV on average (10% of the gap), and by up to 0.67. DD-r²SCAN's missed by 0.13, HISS's by 0.18 and r²SCAN's by 0.28. Differences within a host missed by 0.14 eV, which is 90% of their mean size, though those over 0.2 eV had the right sign in 93% of pairs. The only three in oxides (Ga₂O₃ and ZnO) were all about 0.4 eV too shallow (34 to 71% of their depth). HSE06's gaps of GaN and AlN are 8% too narrow, and the other hybrids' 5 to 16% too wide. Oxides' gaps may be further off.", "relaxation_energies": "Missed. 20 were too large by 0.17 eV on average (53% of the measured mean), as an offset and not a factor, and the other hybrids' were larger still. In GaN about 0.07 eV of that comes from how the measured ones are defined. Changes within a host were good to 28%, and those over 0.1 eV had the right sign in 96% of pairs. Ten phonon energies were 37% too low, largely as they leave out the ions beyond the cell.", "light": "Missed. All 16 energies were too low, by 0.45 eV on average (17%; DD-r²SCAN's missed by 12% and HISS's by 11%) and by up to 1.3 in ZnO, though changes over 0.2 eV within a host all had the right sign. Ten widths in GaN were within 11% on average, but their order was unreliable.", "cross_sections": "Missed badly. 30 of 44 got a value. The 16 that release under three times their relaxation energy were off by a median factor of 10, and by up to 10⁵. The other 14 were off by a median factor of about 6,000, and by up to 10¹⁰ or more, nearly all too low, as were all 7 at attractive centres.", "barriers": "Missed. The cross-sections' own had a value for only 11, which missed by 0.02 eV on average, or as much as their size. Of the 16 classical barriers on the curves, 8 were under 0.1 eV, and the rest were 0.12 to 2.3 eV. So a high barrier or a small cross-section here doesn't show that the real capture is slow."}, "known_error": "A random sample, of 69 levels of 25 defects, was repeated in HSE06 in a cell about twice as large, at one k-point. In gaps over 2 eV the levels moved by 0.3% of the gap on average, the relaxation energies by 1.5% of their mean and the barriers by 5% of theirs. In narrower gaps those were 1.3%, 7% and 27%, the last mostly in a few cases. Cross-sections typically moved under twofold, but at worst by over 10⁵ (in Ge). By the later, fuller set of those repeats, about one in nine distances between the minima, and one in seven Huang–Rhys factors, moved by 10% or more. Searching 26 crossings in all coordinates changed their barriers by about 20% of their mean, and lowered 5 by over 0.1 eV. In a small cell, VASP's HSE06 repeated 172 sums of the two relaxation energies to 0.3% of their mean in the wider gaps, and to 0.5% in the narrower. In one more it ended in another electronic state, and was 55% higher. A barrier that rests on an extended curve is rough. Searching 47 defects again, with three times the random moves, found a state that was over 0.1 eV lower at 5 of their 154 stable charges (3%), all in oxides.", "definitions": "Q is the mass-weighted distance along the straight line from the higher charge's minimum (x = 0) to the lower's (x = 1). A charge's relaxation energy is its energy at the other's structure above its own minimum. Its phonon energy is from the cell's curvature along Q about that minimum, and its Huang–Rhys factor counts the phonons in its relaxation. A barrier on the curves is the least classical energy at which the two states meet, with the carrier at its band's edge. Tunnelling or a crossing off the line can make a real activation energy far lower, and a repulsive centre's field adds to it. Marcus's is (released − λ)²/4λ, for the mean relaxation energy λ, where the two are within twofold. A capture is inverted if it releases more than the final charge's relaxation energy. Light's energies are vertical ones, between the level and that band's edge. They're given where they lie in the gap and both charges keep the carrier on the defect, and don't show that it glows. A width is at half height, for a Gaussian. It takes one vibration along the line for all those in the cell, and so is narrower than they would give wherever soft and stiff ones both take part. A cross-section is for direct capture by many phonons alone, into one final structure, and is the coefficient over √(3kT/m), with the density-of-states mass. It leaves out capture through excited or hydrogen-like states, other vibrations, Auger capture and light, so a real one can be far larger. The carrier is taken to be in its band, though many oxides trap holes by themselves. A host's atom between the sites, with an empty site beside it, has sometimes just swung aside by about 1 Å, with its bonds whole. A small v is a vacancy.", "notes_with_values_in_HSE06_unless_they_name_another_method": ["Some of these results are doubtful; see the notes after them."], "band_gap_eV": {"HSE06": 5.77, "DD-r²SCAN": 6.95, "HISS": 6.62, "r²SCAN": 4.99}, "level_above_valence_band_eV": {"HSE06": 4.68, "DD-r²SCAN": 5.18, "HISS": 5.31, "r²SCAN": 3.91}, "distance_between_the_minima_u½Å": {"HSE06": 2.94, "DD-r²SCAN": 3.0, "HISS": 2.65, "r²SCAN": 3.11}, "longest_move_of_an_atom_Å": {"HSE06": 0.24, "DD-r²SCAN": 0.25, "HISS": 0.23, "r²SCAN": 0.25}, "part_of_each_relaxation_energy_from_ions_beyond_the_cell_eV": 0.21, "states": [{"charge": -3, "net_spin_μB": 0, "structure_in_HSE06": "One Rh lies 0.47 Å from a 4-fold site of Si, with 4 N at 2.00 to 2.26 Å and 1 Si at 2.29 Å. Of the host's other atoms, these have drawn together: N–Si from 3.11 to 1.96 Å.", "relaxation_energy_eV": {"HSE06": 1.1, "DD-r²SCAN": 1.17, "HISS": 1.11, "r²SCAN": 1.05}, "phonon_energy_meV": {"HSE06": 33, "DD-r²SCAN": 33, "HISS": 35, "r²SCAN": 31}, "Huang_Rhys_factor": {"HSE06": 29.0, "DD-r²SCAN": 30.0, "HISS": 27.0, "r²SCAN": 29.0}}, {"charge": -4, "net_spin_μB": 1, "structure_in_HSE06": "One N lies between the sites, with 3 Si at 1.71 to 1.86 Å and 1 Rh at 2.08 Å. One Rh lies 0.68 Å from a 4-fold site of Si, with 4 N at 2.04 to 2.29 Å and 2 Si at 2.24 to 2.53 Å. A 3-fold site of N is empty, 1.10 Å from the N and 1.14 Å from the Rh. Those two atoms are 2.08 Å apart.", "relaxation_energy_eV": {"HSE06": 0.93, "DD-r²SCAN": 0.98, "HISS": 0.98, "r²SCAN": 0.94}, "phonon_energy_meV": {"HSE06": 27, "DD-r²SCAN": 27, "HISS": 30, "r²SCAN": 28}, "Huang_Rhys_factor": {"HSE06": 28.0, "DD-r²SCAN": 30.0, "HISS": 27.0, "r²SCAN": 28.0}}], "electron_capture": {"reaction": "Rh_Si(-3) + e⁻ → Rh_Si(-4)", "centre": "repulsive", "energy_released_eV": {"HSE06": 1.09, "DD-r²SCAN": 1.77, "HISS": 1.32, "r²SCAN": 1.08}, "barrier_on_the_curves_eV": {"HSE06": 0.01, "HISS": 0.04, "r²SCAN": 0.01}, "Marcus's_barrier_eV": {"HSE06": 0.0, "DD-r²SCAN": 0.11, "HISS": 0.02, "r²SCAN": 0.0}, "emitted_light_eV": {"HSE06": 0.16, "DD-r²SCAN": 0.79, "HISS": 0.34, "r²SCAN": 0.13}, "its_width_at_0_K_eV": {"DD-r²SCAN": 0.5}, "absorbed_light_that_frees_the_carrier_eV": {"HSE06": 2.19, "DD-r²SCAN": 2.93, "HISS": 2.42, "r²SCAN": 2.12}, "doubts_on_the_cross_section": "A point charge overstates the repulsion of so heavy or weakly screened a carrier.", "direct_multiphonon_cross_section_at_300_K_cm²": {"HSE06": 5.1e-23, "DD-r²SCAN": "under 1e-24", "HISS": 2.2e-23, "r²SCAN": 6.1e-23}, "in_HSE06": {"coupling_eV_per_u½Å": 0.0055, "coupling_taken_at": "Rh_Si(-4)", "Sommerfeld_factor_at_300_K": 1.1e-07, "coefficient_at_300_K_cm³_per_s": 7.1e-16, "cross_section_cm²": {"150 K": "under 1e-24", "450 K": 4.7e-22}, "its_activation_energy_near_300_K_eV": 0.15}}, "hole_capture": {"reaction": "Rh_Si(-4) + h⁺ → Rh_Si(-3)", "centre": "attractive", "energy_released_eV": {"HSE06": 4.68, "DD-r²SCAN": 5.18, "HISS": 5.31, "r²SCAN": 3.91}, "barrier_rests_on_an_extended_curve_in": "r²SCAN", "barrier_on_the_curves_eV": {"HSE06": "over 2.5", "DD-r²SCAN": "over 2.5", "HISS": "over 2.5", "r²SCAN": "over 2.5"}, "Marcus's_barrier_eV": {"HSE06": "over 2.5", "DD-r²SCAN": "over 2.5", "HISS": "over 2.5", "r²SCAN": 2.13}, "emitted_light_eV": {"HSE06": 3.58, "DD-r²SCAN": 4.02, "HISS": 4.2, "r²SCAN": 2.87}, "its_width_at_0_K_eV": {"HSE06": 0.53, "DD-r²SCAN": 0.54, "HISS": 0.55, "r²SCAN": 0.5}, "absorbed_light_that_frees_the_carrier_eV": {"HSE06": 5.61, "DD-r²SCAN": 6.16, "HISS": 6.29, "r²SCAN": 4.86}, "doubts_on_the_cross_section": "In HSE06 the capture releases over three times its relaxation energy, where one vibration gives far too little, and other routes usually take over. An attractive centre often captures much faster through its hydrogen-like states.", "direct_multiphonon_cross_section_at_300_K_cm²": {"HSE06": "under 1e-24", "DD-r²SCAN": "under 1e-24", "HISS": "under 1e-24", "r²SCAN": "under 1e-24"}, "in_HSE06": {"coupling_eV_per_u½Å": 0.009, "coupling_taken_at": "Rh_Si(-3)", "Sommerfeld_factor_at_300_K": 82.0}}, "agreement_between_methods": {"the_level_lies": {"in the gap's upper half": "HSE06, DD-r²SCAN, HISS and r²SCAN"}, "the_lower_barrier_on_the_curves_is": {"the electron's": "HSE06, DD-r²SCAN, HISS and r²SCAN"}, "the_electron's_capture_is": {"inverted": "HSE06, DD-r²SCAN, HISS and r²SCAN"}, "the_hole's_capture_is": {"inverted": "HSE06, DD-r²SCAN, HISS and r²SCAN"}, "range_of_λ_among_the_hybrids_as_percent_of_its_mean": 5}, "atoms_in_HSE06": {"orbital_that_takes_the_carrier": "By Löwdin's projections at x = 0.5 and one k-point, which can make like atoms differ, it has 57% on Rh1 (mostly d) and 15% on N2 (mostly p), and 1% on the half of the atoms that is furthest from the defect.", "bonds_and_near_distances_that_change_most_Å_from_-3_to_-4": ["N2–Rh1 2.010 → 2.253", "N3–Si4 1.956 → 1.860", "Si1–Rh1 2.291 → 2.244", "N1–Rh1 1.995 → 2.040", "Si2–N4 1.702 → 1.744", "Si3–N2 1.685 → 1.651"], "columns": "atom | place at x = 0, in Å from the defect's middle | move to x = 1, in Å | moments at x = 0 and 1, in μB | Bader charges likewise", "nearest_atoms": ["Rh1 | 0.00 0.00 0.00 | -0.11 0.19 -0.10 | 0.00 0.70 | 0.28 -0.09", "N1 | -1.33 -1.41 0.47 | -0.01 0.06 -0.02 | 0.00 0.02 | -2.18 -2.22", "N2 | 1.57 -1.21 0.30 | 0.02 0.00 0.06 | 0.00 0.08 | -2.05 -2.21", "N3 | 0.91 1.25 -1.37 | 0.12 -0.02 -0.12 | 0.00 0.00 | -2.19 -2.23", "Si1 | 0.22 -0.15 -2.27 | -0.02 0.00 -0.02 | 0.00 0.01 | 3.02 2.98", "Si2 | 0.08 2.69 -1.06 | -0.03 -0.15 0.06 | 0.00 0.05 | 3.16 3.07", "Si3 | 3.10 -0.50 0.39 | -0.01 -0.01 0.01 | 0.00 0.01 | 3.18 3.18", "Si4 | 2.66 2.07 -1.09 | -0.01 -0.03 -0.01 | 0.00 0.00 | 3.17 3.17", "N4 | 1.60 3.45 -0.98 | -0.03 -0.05 0.05 | 0.00 0.00 | -2.40 -2.38"]}, "curves_in_HSE06": {"columns": "x | Q in u½Å | the cell's energy in eV above its own minimum, of Rh_Si(-3) | of Rh_Si(-4). Brackets mark a point that the curve leaves out, as one charge's electrons are changing their state there or before it, and a dash one that wasn't obtained.", "points": ["-1.34 | -3.95 | 2.624 | 4.856", "-1.02 | -3.00 | 1.423 | 3.404", "-0.70 | -2.05 | 0.624 | 2.274", "-0.37 | -1.09 | 0.164 | 1.412", "0.00 | 0.00 | 0.000 | 0.725", "0.25 | 0.74 | 0.065 | 0.404", "0.50 | 1.47 | 0.248 | 0.181", "0.75 | 2.21 | 0.530 | 0.046", "1.00 | 2.94 | 0.899 | 0.000", "1.44 | 4.23 | 1.756 | 0.166", "1.81 | 5.33 | 2.759 | 0.645", "2.15 | 6.33 | 3.960 | 1.444", "2.48 | 7.28 | 5.471 | 2.648"]}, "host_crystal": {"primitive_cell_Å": ["0.0000 0.0000 -2.9061", "3.8027 -6.5865 0.0000", "-7.6055 0.0000 0.0000"], "supercell_matrix": [[0, 2, 1], [0, 1, -1], [-4, -1, 0]], "nearest_image_Å": 13.2, "means_over_directions_in_r²SCAN": {"optical_permittivity": 4.02, "static_permittivity": 7.75, "mean_longitudinal_optical_phonon_meV": 130}, "masses_of_one_band_and_valley_in_HSE06": {"electron": {"density_of_states": 0.71, "harmonic_mean": 0.47}, "hole": {"density_of_states": 1.0, "harmonic_mean": 0.96}}}, "notes_on_the_results": {"notes_with_values_in_HSE06_unless_they_name_another_method": ["Rh_Si(-3) is never the lowest charge (a negative U), by at least 0.02 eV: -2 and -4 are equal at 4.71 eV from the valence band's edge.", "In the search for starts Rh_Si(-3) had another spin within 0.1 eV, so its spin is undecided.", "In HSE06, DD-r²SCAN, HISS and r²SCAN the charge correction of Rh_Si(-4) is large or fits poorly, so the level is less sure."]}, "run_times": ["HSE06 relaxation and search for lower electronic states in our DFT code, 3 runs (168 atoms): 22 to 28 s each on one H200.", "HSE06 in our DFT code: both charges' relaxations, the points of both curves, and the searches for lower electronic states (168 atoms): 185 s on one H200.", "HSE06 relaxation of the perfect supercell, and band edges in the primitive cell, in our DFT code (168 atoms): 27 s on one H200.", "HSE06 electron–phonon couplings with the band edges in our DFT code (168 atoms): 97 s on one H200.", "DD-r²SCAN in our DFT code: both charges' relaxations, the points of both curves, and the searches for lower electronic states (168 atoms): 227 s on one H200.", "DD-r²SCAN relaxation of the perfect supercell, and band edges in the primitive cell, in our DFT code (168 atoms): 17 s on one H200.", "HISS in our DFT code: both charges' relaxations, the points of both curves, and the searches for lower electronic states (168 atoms): 282 s on one H200.", "HISS relaxation of the perfect supercell, and band edges in the primitive cell, in our DFT code (168 atoms): 37 s on one H200.", "r²SCAN in our DFT code: both charges' relaxations, the points of both curves, and the searches for lower electronic states (168 atoms): 533 s on 32 vCPUs (AMD EPYC).", "r²SCAN relaxation of the perfect supercell, and band edges in the primitive cell, in our DFT code (168 atoms): 12 s on 32 vCPUs (AMD EPYC)."]}